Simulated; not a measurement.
{"property": "XPS core-level shifts at a defect", "host": "zinc-blende GaAs", "formula": "GaAs", "space_group": "F-43m", "defect": "B on a site of As", "symbol": "B_As(0)", "charge": 0, "series": ["Core-level shifts of the host's atoms around a guest on a site of As in zinc-blende GaAs"], "method": "Every value is calculated by DFT, and not measured, in the plane-wave PAW program VASP 6.6.1. The cell has 216 sites, on a lattice from r²SCAN in our DFT code, with one mean-value k-point, a cutoff of 410 eV, a finer grid for the density than usual and the PAW files As_GW, B_GW and Ga_GW. The Ga that gets a hole has Ga_d_GW instead, whose d shell is in the valence, both with the hole and without, but not in the relaxation or the table of atoms. The start is the lowest state of this charge in an earlier search of many sites, shapes and spins, in r²SCAN and HSE06. Its relaxation is in the meta-GGA r²SCAN, as a closed shell. That state's bonds, charges and core levels are used to choose at most three atoms, within 5.5 Å of the defect. On that structure, r²SCAN, the screened hybrid HSE06 and the GGA PBEsol give each one's binding energy as the difference of two total energies (ΔSCF), without and with a whole core hole. Its electron leaves the cell, the valence electrons relax, and the atoms and the other core electrons are held. The hole has no spin, and there is no spin–orbit coupling. Such an energy holds a constant of the PAW file, so only its shift is given, from a reference in the same supercell. Our own code aligns each cell with the perfect one by its far atoms' core levels, and takes out the potential of a charged defect's images, as Kumagai and Oba's point charges (Phys. Rev. B 89, 195205) in the crystal's calculated static permittivity. Bader charges are from critic2, with the smooth valence density summed in the whole density's basins, so they can differ from all-electron ones. The warm-ups start from neutral atoms' density, which in a charged cell draws a harmless warning from VASP's mixer (BRMIX).", "definitions": "A positive shift is to a higher binding energy. It's that between two peaks of one sample, with one Fermi level, in the limit of few defects. A defect that moves the Fermi level also moves all the peaks together, which isn't counted. A charged defect's own potential is counted, with no screening by free carriers or by a nearby defect of the other sign. The initial-state part is from the Kohn–Sham core level in the ground state, and the screening part is the rest, which is negative where the electrons screen the hole better than at the reference. The final state is the one that an SCF with a closed shell reached, and there are no satellites, widths or intensities. Few atoms lie beside a dilute defect, so a shift doesn't show that its peak could be seen. A small v is a vacancy.", "lab_check": "This method missed its lab check, whose mark was a mean miss of 25%. On 36 shifts of a host's atom with one or two known bonds changed, r²SCAN's mean miss was 0.63 eV, or 56% of the measured shifts' mean size (59% in HSE06 and 52% in PBEsol). Of the 34 that were measured at 0.3 eV or more, it gave 33 the right sign and 1 almost no shift, but it gave the smaller shift of Si–H in silicon the wrong sign. All are lines of O, C, Si, Ge or As, so no metal's line was checked, and none was measured at a lone defect in a bulk crystal. They are of the same bond at a surface, at an interface or in a film, where its strain, screening and charge differ. Our shift was too large in 13 of the 14 where our defect was charged (mostly O–H), and too small in 15 of the 22 where it was neutral. On 6 shifts between two forms of a guest, mostly in heavily doped or implanted samples, r²SCAN's mean miss was 2.55 eV (89%), with every sign right. Most of that miss is from two shifts in SiO₂ between forms of opposite charge, which it made about 2.5 times too large.", "known_error": "In our tests in r²SCAN, a cell about twice as large moved 35 shifts at 16 charged defects by a mean 0.02 eV (1.5% of their mean size) and at most 0.08, and 12 shifts at 6 neutral ones by a mean 0.04 eV (6%) and at most 0.15, at a deep defect in silicon. A cutoff of 600 eV with harder PAW files for the light elements moved 20 shifts by a mean 0.01 eV (0.7%). Like atoms' core levels in the perfect cells differ by up to 0.04 eV, and mostly by under 0.01, so a shift of under 0.1 eV means little. Searching 47 defects again, with three times the random moves, found a state that was over 0.1 eV lower at 5 of their 154 stable charges (3%), all in oxides.", "notes": ["With one k-point, atoms that should be alike beside a deep defect in silicon can differ in their places and shifts, and the most shifted of them is the one given. This host's narrow gap probably gives it the same error.", "In our test on one pair of gas molecules, the frozen core of this PAW file for B made the B 1s shift 7% larger than all-electron ΔSCF's in PySCF.", "This PAW file for As freezes the shallow 3d shell that holds the hole, which can put its shifts off, above all beside O or F. "], "lines": [{"line": "B 1s", "atom": "B1", "which": "the defect's own B", "neighbours_in_r²SCAN": "3 Ga at 2.09 Å", "Bader_charge_in_r²SCAN_e": -0.44, "against": "the line of B_Ga(0) in the same crystal", "no_value": {"r²SCAN": "With the core hole, a level was partly filled."}}, {"line": "Ga 2p", "atom": "Ga2", "which": "the Ga whose bonds the defect changes most, or one of several such, which is on or near a site of its own, 2.1 Å from the nearest part of the defect", "neighbours_in_r²SCAN": "1 B at 2.09 Å and 3 As at 2.49 to 2.51 Å", "Bader_charge_in_r²SCAN_e": 0.6, "against": "the line of Ga in the perfect crystal", "note": "With the hole the lowest empty level lies only 0.13 eV in PBEsol above the highest filled one, at this k-point. So some charge may have fallen towards that hole, or another final state may lie close by, and this shift is less sure.", "shift_eV": {"r²SCAN": -0.41, "HSE06": -0.4, "PBEsol": -0.4}, "agreement_between_methods": "The three methods agree on the sign. They span 0.01 eV, or 2% of their mean size.", "parts_in_r²SCAN_eV": {"initial_state": -0.39, "screening": -0.02}, "alignment_and_images_included_in_r²SCAN_eV": -0.03, "reference_sites_in_r²SCAN": [{"neighbours": "4 As at 2.45 Å", "Bader_charge_e": 0.67}]}, {"line": "As 3d", "atom": "As17", "which": "of the As at and around the defect, the one with the largest initial-state shift, which is on or near a site of its own, 4.4 Å from the nearest part of the defect", "neighbours_in_r²SCAN": "4 Ga at 2.40 to 2.49 Å", "Bader_charge_in_r²SCAN_e": -0.66, "against": "the line of As in the perfect crystal", "note": "With the hole the lowest empty level lies only 0.18 eV in PBEsol above the highest filled one, at this k-point. So some charge may have fallen towards that hole, or another final state may lie close by, and this shift is less sure.", "shift_eV": {"r²SCAN": 0.2, "HSE06": 0.21, "PBEsol": 0.16}, "agreement_between_methods": "The three methods agree on the sign. They span 0.05 eV, or 26% of their mean size.", "parts_in_r²SCAN_eV": {"initial_state": 0.23, "screening": -0.03}, "alignment_and_images_included_in_r²SCAN_eV": -0.03, "reference_sites_in_r²SCAN": [{"neighbours": "4 Ga at 2.45 Å", "Bader_charge_e": -0.67}]}], "structure_in_r²SCAN": {"shape": "One B lies 0.48 Å from a 4-fold site of As, with 3 Ga at 2.09 Å.", "largest_force_eV_per_Å": 0.03, "triplet_above_the_closed_shell_at_this_structure_and_k_point_eV": 0.48, "references": {"B_Ga(0)": "One B lies on a 4-fold site of Ga, with 4 As at 2.17 Å."}, "primitive_cell_Å": ["2.8340 -2.8341 0.0000", "-2.8340 0.0000 -2.8340", "2.8340 2.8341 0.0000"], "supercell_matrix": [[3, 6, 3], [3, 0, 3], [3, 0, -3]], "nearest_image_Å": 17}, "run_times": ["r²SCAN relaxation in VASP, with core levels and a triplet's single point, 2 runs (216 atoms): 1,408 to 2,051 s each on 16 vCPUs (AMD EPYC, Intel Xeon).", "r²SCAN relaxation of the perfect cell in VASP, with core levels (216 atoms): 655 s on 16 vCPUs (AMD EPYC).", "r²SCAN single point in VASP, and its Bader charges in critic2, 3 runs (216 atoms): 940 to 976 s each on 16 vCPUs (AMD EPYC, Intel Xeon).", "r²SCAN single points without a core hole and with each, in VASP, from a semilocal warm-up, 5 runs (216 atoms): 730 to 8,068 s each on 16 vCPUs (AMD EPYC).", "HSE06 single point without a core hole, in VASP, from a semilocal warm-up, 4 runs (216 atoms): 1,410 to 2,547 s each on 16 vCPUs (AMD EPYC).", "HSE06 single point with a core hole, in VASP, from a semilocal warm-up, 4 runs (216 atoms): 1,613 to 2,618 s each on 16 vCPUs (AMD EPYC, Intel Xeon).", "PBEsol single points without a core hole and with each, in VASP, from a semilocal warm-up, 4 runs (216 atoms): 513 to 809 s each on 16 vCPUs (AMD EPYC, Intel Xeon).", "PBEsol single point without a core hole, in VASP, from a semilocal warm-up (216 atoms): 140 s on 16 vCPUs (Intel Xeon)."]}